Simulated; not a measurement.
{"formula": "NaTlFeBr5", "space_group": "C2/c", "property": "effective masses", "method": {"name": "r²SCAN+U+rVV10 without spin–orbit coupling or phonons, as the bare bands' conductivity masses, averaged over each edge's carriers at 300 K", "program": "The DFT code and BoltzTraP2 26.3.1"}, "notes": ["A carrier's mass is the harmonic mean over directions.", "The distance to the next band is the least at one k-point, among the states within 0.1 eV of the edge.", "The masses are averaged over magnetic domains.", "Spin–orbit coupling on its heavy atoms can change the masses markedly.", "The moments are held in their order, which a real crystal may have lost at 300 K. Another order, even of nearly the same energy, can halve or double a heavy mass.", "Values are capped at 50 mₑ. A heavier mass is only rough, and the interpolation's noise can make it far too light.", "These masses can depend strongly on the U, and with the same U two codes differed by a quarter in one of our tests. Real carriers in such a crystal may hop as small polarons, which are left out.", "The remaining notes are on the crystal's structure and ground state.", "In our tests on five chlorides and bromides, the gap in r²SCAN with a U was up to 1.5 eV too narrow.", "r²SCAN+U+rVV10 can choose the wrong magnetic order, or give one to a crystal that really has none."], "caution": "Some of these results are doubtful; see the notes after them.", "values": {"electron_mass_mₑ": 29, "electron_masses_by_direction_mₑ": {"at 7° from [101]": 22, "along b": 25, "at 6° from [10−1]": "over 50"}, "electron_density_of_states_mass_mₑ": 11, "effective_density_of_conduction_states_at_300_K_per_cm3": 9.6e+20, "distance_to_the_next_conduction_band_of_its_spin_eV": 0.01, "hole_mass_mₑ": 13, "hole_masses_by_direction_mₑ": {"along b": 10, "at 16° from the normal to the bc plane": 12, "at 16° from c": 21}, "hole_density_of_states_mass_mₑ": 10, "effective_density_of_valence_states_at_300_K_per_cm3": 8.3e+20, "distance_to_the_next_valence_band_of_its_spin_eV": 0.0}, "structure": {"cell": {"a": 9.514, "b": 12.628, "c": 9.616, "beta": 113.82}, "sites": [["Na", "4a", 0, 0, 0], ["Tl", "4e", 0, 0.3311, 0.25], ["Fe", "4e", 0, 0.6728, 0.25], ["Br", "4e", 0, 0.0946, 0.25], ["Br", "8f", 0.1253, 0.2202, 0.6334], ["Br", "8f", 0.1714, 0.4329, 0.9481]], "relaxed_in": "r²SCAN+U+rVV10 (U = 2.5 eV on Fe)", "starting_structure": "a calculated one from the Alexandria database"}, "ground_state": {"method": "r²SCAN+U+rVV10", "program": "dft", "energy_above_hull_meV_per_atom": 63, "magnetic_order": "antiferromagnetic"}, "notes_on_the_results": {"notes": ["Electrons: 21.5 mₑ at 7° from [101], 24.9 along b and 57 at 6° from [10−1], with a harmonic mean of 28.8. Their density-of-states mass, with all bands and valleys, is 11.4 mₑ. At the edge's own wavevector, the next band of its spin lies 0.03 eV higher. Among the states within 0.1 eV of the edge, that vertical distance falls to about 0.01 eV.", "The magnetic cell is twice as large as the crystal's primitive cell. That folds the bands, so the next band can be the same one, brought from another wavevector.", "A check of the slopes at some points suggests that the interpolation makes the electrons about 8% too heavy.", "A check of the slopes at some points suggests that the interpolation makes the holes about 9% too heavy."], "on_the_method": {"known_error": "We have no test on magnets or on bands as narrow as its electrons' and holes', whose masses depend strongly on the functional and the U, and whose real carriers often hop as small polarons."}}, "run_times": {"this_property": ["r²SCAN+U+rVV10 single point with band energies, 8 runs (32 atoms, 48 k-points, spin-polarised): from 45 s (bands at 36 k-points) to 6.4 min (bands at 160 k-points) on 16 vCPUs, summing to 25 min.", "BoltzTraP2, band interpolation and Boltzmann transport (32 atoms, 44 bands, 186 irreducible k-points): 10 s on 4 vCPUs (Intel Xeon).", "Together these used 6.6 vCPU-hours."]}}